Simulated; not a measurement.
{"material": "amorphous Si₄₈C₂₂N₂₁B₉ at 2.613 g/cm³", "family": "covalent amorphous films", "design": {"base": "Si", "second": "N", "second_percent": 21, "third": "B", "third_percent": 9, "fourth": "C", "fourth_percent": 22, "packing": 97}, "nominal_atomic_percent": {"B": 9.0, "C": 22.0, "N": 21.0, "Si": 48.0}, "method": "One cell of this glass, which learned potentials quenched from the melt and DFT then relaxed. One cell's values scatter about the glass's. Springs hindered gas molecules from forming while it was hot, and where there is Si they also hinder any O from bonding to C or H. The density is an input. So fast a quench leaves far more dangling bonds than a real film has, and the composition may really crystallise or unmix. VASP then calculated the cells in r²SCAN+rVV10 at one k-point, without spin. A cell counts as relaxed if no force is over 0.15 eV/Å. A learned potential proposes how the ions follow a strain or a field, and directions in which it slides are pinned. That can leave one cell's modulus a fifth too high. The moduli are Voigt's averages, an upper bound. Neighbours are counted within 0.4 Å of the sum of their covalent radii but not across four-membered rings, and their means are over the atoms other than hydrogen. The mean bond length averages each kind of bond's median, and leaves out bonds to hydrogen. The formation energy is from the elements' crystals and molecules, whose runs had their own cutoff and k-meshes, with no correction. The electrons' responses are plain r²SCAN's. The spectrum is of independent electrons on a finer mesh, with the empty bands raised by HSE06's shift. The index is at 633 nm, from ε∞ in a finite field, with that spectrum's dispersion. A defect's absorption can pull a cell's index below √ε∞.", "check_against_measurements": {"summary": "Against measurements on deposited films, at their measured densities, this method's mean error, and its root-mean-square error in a change, were: Young's modulus 15% high and 31% (9 cases, and 4 with no value); index 31% high and 76% (10 cases, and 7 with no value); dielectric constant κ 4% low and 23% (13 cases, and 1 with no value). Over amorphous materials of all sorts, they were 1% high and 2% for 50 bond lengths, and 1% high and 13% for 53 coordination numbers. The index did no better than predicting no change. No formation energy or thermal conductivity was compared.", "properties": {"Young's modulus": {"bar": "missed, with an error in a change of 31%, against a bar of 22% and 143% for predicting no change", "least_change_taken_as_resolved": "37%"}, "dielectric constant κ": {"bar": "missed, with an error in a change of 23%, against a bar of 15% and 40% for predicting no change", "least_change_taken_as_resolved": "27%"}, "mean bond length": {"bar": "missed, with an error in a change of 2.7% among films, against a bar of 2% and 22% for predicting no change", "least_change_taken_as_resolved": "4%"}, "mean coordination number": {"bar": "missed, with an error in a change of 13% (15% among films), against a bar of 10% and 69% for predicting no change", "least_change_taken_as_resolved": "17%"}}, "failed": {"refractive index": "an error in a change of 76%, against a bar of 3.5% and 18% for predicting no change"}}, "atoms_in_the_cell": {"B": 9, "C": 22, "N": 21, "Si": 48}, "density_g_per_cm3": 2.613, "youngs_modulus_gpa": 199.509, "mean_coordination": 3.66, "mean_bond_length_angstrom": 1.92, "formation_energy_ev_per_atom": -0.189, "pressure_gpa": -8.541, "bulk_modulus_gpa": 105.449, "shear_modulus_gpa": 84.205, "failures": [], "structure_from_the_learned_potential": {"cubic_cell_side_angstrom": 10.839, "positions_angstrom": {"B": [[4.412, 7.883, 7.427], [10.416, 0.518, 8.29], [10.223, 4.28, 0.744], [1.175, 6.923, 2.674], [0.984, 4.884, 6.778], [10.643, 8.824, 3.711], [5.074, 6.812, 9.641], [0.344, 2.76, 7.813], [2.765, 7.858, 9.168]], "C": [[1.112, 5.887, 5.526], [8.611, 6.513, 5.607], [7.449, 9.017, 2.497], [4.235, 5.11, 1.197], [9.832, 4.179, 3.878], [7.422, 5.975, 2.717], [6.327, 6.057, 10.387], [7.58, 4.007, 8.301], [6.72, 0.051, 4.621], [5.622, 0.513, 1.664], [9.744, 10.242, 9.152], [7.014, 2.922, 3.207], [10.514, 7.316, 3.194], [0.782, 1.33, 5.01], [8.69, 4.259, 0.813], [10.739, 7.813, 7.328], [7.712, 8.967, 7.245], [4.102, 9.413, 3.585], [4.255, 4.078, 8.917], [6.785, 10.001, 10.058], [0.9, 2.103, 2.281], [3.317, 2.179, 0.353]], "N": [[4.771, 8.772, 6.312], [3.555, 1.321, 3.429], [10.051, 1.915, 8.151], [3.722, 7.275, 10.159], [0.212, 3.604, 6.648], [1.599, 2.75, 8.587], [0.809, 9.799, 3.12], [2.782, 10.256, 1.048], [2.966, 7.535, 7.713], [2.169, 7.645, 1.861], [3.074, 0.22, 5.917], [9.349, 0.561, 3.047], [9.542, 9.268, 4.72], [1.869, 8.97, 5.614], [6.167, 3.17, 0.198], [1.67, 8.826, 9.498], [7.48, 1.0, 8.023], [5.06, 7.485, 1.817], [0.627, 10.66, 7.564], [5.437, 7.411, 8.365], [8.584, 2.385, 5.837]], "Si": [[5.669, 8.299, 3.191], [4.457, 3.664, 10.721], [10.435, 5.881, 10.406], [0.291, 9.178, 8.437], [0.356, 3.959, 2.616], [3.518, 9.47, 5.352], [2.825, 1.637, 4.993], [10.016, 9.903, 0.111], [5.22, 10.656, 9.524], [3.693, 4.348, 2.817], [1.382, 10.673, 6.068], [7.979, 10.255, 8.649], [1.581, 7.518, 6.495], [5.297, 5.399, 5.73], [10.165, 5.984, 4.592], [8.269, 4.282, 2.715], [10.613, 6.033, 8.084], [10.815, 2.324, 0.636], [4.977, 0.217, 3.364], [7.297, 4.394, 10.31], [4.94, 2.616, 6.123], [2.671, 4.015, 8.005], [5.965, 6.066, 1.364], [8.589, 7.449, 2.149], [1.574, 10.192, 10.626], [8.956, 0.916, 1.342], [7.212, 7.473, 8.468], [5.539, 3.763, 4.099], [5.683, 4.177, 7.742], [9.157, 8.253, 6.182], [6.983, 10.153, 1.026], [0.272, 0.676, 3.343], [1.794, 1.781, 10.072], [8.3, 10.147, 3.775], [6.715, 2.088, 1.484], [10.216, 2.868, 5.301], [8.415, 2.363, 7.626], [8.355, 5.66, 7.468], [5.766, 0.827, 7.528], [7.208, 1.899, 4.834], [8.967, 7.656, 10.701], [6.253, 9.791, 6.295], [3.585, 6.917, 1.042], [4.103, 0.485, 0.544], [1.914, 5.424, 3.827], [2.423, 9.299, 2.439], [2.762, 2.327, 2.176], [6.956, 6.547, 4.515]]}}, "structure_relaxed_by_dft": {"cubic_cell_side_angstrom": 10.839, "positions_angstrom": {"B": [[4.296, 7.827, 7.34], [10.392, 0.51, 8.298], [10.247, 4.339, 0.698], [1.166, 6.931, 2.673], [1.031, 4.865, 6.75], [10.626, 8.851, 3.777], [4.985, 6.797, 9.571], [0.328, 2.759, 7.823], [2.698, 7.872, 9.129]], "C": [[1.114, 5.867, 5.49], [8.568, 6.454, 5.603], [7.463, 9.011, 2.543], [4.287, 5.167, 1.097], [9.821, 4.167, 3.881], [7.434, 5.967, 2.673], [6.404, 6.194, 10.247], [7.611, 3.973, 8.319], [6.68, 0.062, 4.657], [5.63, 0.505, 1.651], [9.723, 10.227, 9.171], [7.0, 2.912, 3.222], [10.522, 7.345, 3.262], [0.79, 1.377, 5.015], [8.736, 4.261, 0.823], [10.685, 7.813, 7.287], [7.641, 8.887, 7.286], [4.087, 9.438, 3.572], [4.288, 4.071, 8.871], [6.8, 9.88, 10.106], [0.921, 2.088, 2.262], [3.349, 2.169, 0.32]], "N": [[4.711, 8.742, 6.273], [3.571, 1.356, 3.433], [10.045, 1.907, 8.186], [3.679, 7.312, 10.124], [0.175, 3.622, 6.68], [1.61, 2.75, 8.579], [0.787, 9.819, 3.134], [2.77, 10.268, 1.046], [2.86, 7.534, 7.676], [2.169, 7.677, 1.887], [3.076, 0.242, 5.926], [9.343, 0.567, 3.076], [9.498, 9.28, 4.772], [1.826, 9.006, 5.591], [6.205, 3.21, 0.212], [1.633, 8.853, 9.478], [7.454, 0.938, 8.056], [5.074, 7.554, 1.76], [0.586, 10.661, 7.547], [5.294, 7.301, 8.252], [8.601, 2.338, 5.866]], "Si": [[5.653, 8.292, 3.195], [4.482, 3.656, 10.675], [0.005, 5.886, 10.378], [0.246, 9.174, 8.404], [0.368, 3.93, 2.635], [3.484, 9.492, 5.331], [2.865, 1.676, 5.018], [10.066, 9.975, 0.136], [5.164, 10.394, 9.521], [3.717, 4.404, 2.707], [1.371, 10.712, 6.066], [7.945, 10.188, 8.678], [1.51, 7.532, 6.441], [5.113, 5.351, 5.769], [10.152, 5.958, 4.612], [8.274, 4.252, 2.701], [10.62, 6.051, 8.068], [10.81, 2.325, 0.646], [4.979, 0.232, 3.365], [7.342, 4.406, 10.283], [5.11, 2.64, 6.064], [2.694, 4.003, 7.954], [6.001, 6.161, 1.257], [8.631, 7.454, 2.277], [1.577, 10.206, 10.614], [8.965, 0.91, 1.361], [7.025, 7.303, 8.373], [5.522, 3.818, 4.002], [5.748, 4.187, 7.748], [9.1, 8.222, 6.2], [6.975, 10.113, 1.047], [0.28, 0.697, 3.352], [1.799, 1.797, 10.062], [8.274, 10.177, 3.827], [6.707, 2.085, 1.495], [10.214, 2.855, 5.324], [8.401, 2.304, 7.653], [8.377, 5.609, 7.453], [5.683, 0.786, 7.653], [7.188, 1.914, 4.897], [9.61, 7.636, 0.241], [6.186, 9.786, 6.35], [3.581, 6.97, 1.017], [4.121, 0.451, 0.508], [1.899, 5.394, 3.767], [2.413, 9.332, 2.456], [2.79, 2.331, 2.146], [6.904, 6.425, 4.504]]}}, "run_times": ["melt and quenches on learned NEPs in LAMMPS, and an anneal on PET-MAD-S 1.6, 6 runs (100 atoms): 4,963 to 5,049 s each on 4 vCPUs (AMD EPYC).", "r²SCAN+rVV10 relaxation in VASP, 6 runs (100 atoms): 303 to 1,634 s each on 16 vCPUs (AMD EPYC, Intel Xeon).", "r²SCAN response to a field in VASP, 4 runs (100 atoms): 1,109 to 2,362 s each on 16 vCPUs (AMD EPYC, Intel Xeon).", "r²SCAN+rVV10 force constants in VASP, 4 runs (100 atoms): 487 to 1,419 s each on 16 vCPUs (AMD EPYC, Intel Xeon).", "r²SCAN+rVV10 elastic constants in VASP, 6 runs (100 atoms): 440 to 1,117 s each on 16 vCPUs (AMD EPYC, Intel Xeon).", "HSE06 levels in VASP, 4 runs (100 atoms): 77 to 151 s each on 16 vCPUs (AMD EPYC, Intel Xeon).", "r²SCAN optical spectrum in VASP, 4 runs (100 atoms): 370 to 678 s each on 16 vCPUs (AMD EPYC, Intel Xeon)."]}